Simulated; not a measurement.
{"formula": "CuAl", "space_group": "P4/nmm", "property": "Bader charges", "method": {"name": "r²SCAN, with Bader's analysis of the density", "program": "our DFT code", "known_error": "In our tests on over 100 crystals, our DFT code's and VASP's mean charges of an element differed by 0.01 e in the median, and by about 0.3 e at most, in perchlorates, where our DFT code's match a calculation with all the electrons."}, "notes": ["A Bader charge is not an oxidation state: in a salt it's usually smaller, and in an alloy it also counts how the atoms share the space.", "Our own script averages the atoms' charges, and gives any maximum of the density on a bond between two like atoms of a non-metal or metalloid to those atoms.", "Electrons between the atoms, as in an electride, count as an atom's unless the density has a maximum there."], "caution": "The crystal's structure or ground state is in some doubt; see the notes after the results.", "values": {"mean_charges_e": {"Cu": -1.12, "Al": 1.12}, "mean_basin_volumes_Å3": {"Cu": 16.8, "Al": 9.7}}, "structure": {"origin_choice": 2, "cell": {"a": 3.185, "c": 5.229}, "sites": [["Cu", "2c", 0.25, 0.25, 0.1314], ["Al", "2c", 0.25, 0.25, 0.6472]], "relaxed_in": "r²SCAN", "starting_structure": "a calculated one from the Alexandria database"}, "ground_state": {"method": "r²SCAN", "program": "our DFT code", "energy_above_hull_meV_per_atom": 93, "magnetic_order": "none"}, "notes_on_the_results": {"notes": ["The remaining notes are on the crystal's structure and ground state.", "The crystal lies 93 meV per atom above another structure of this formula, a measured one (COD 9017528) in space group C2/m."]}, "run_times": {"this_property": ["Our DFT code, r²SCAN single point with Bader charges (4 atoms, 3,872 k-points): 18 s on 4 vCPUs (AMD EPYC)."]}}